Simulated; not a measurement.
{"formula": "Fe2V2O7", "space_group": "C2/m", "property": "band gap", "method": {"name": "HSE06, without phonons or spin–orbit coupling", "program": "dft", "known_error": "In our tests on 44 magnetic insulators of 3d metals, HSE06 missed the measured gap, mostly an edge of absorption, by 0.7 eV on average, and was usually too wide."}, "notes": ["Whether the gap is direct is judged in the zone of the magnetic cell, which is twice as large as the crystal's primitive cell and folds its bands.", "The remaining notes are on the crystal's structure and ground state.", "r²SCAN+U can choose the wrong magnetic order, or give one to a crystal that really has none."], "values": {"band_gap_eV": 1.33, "gap_type": "indirect", "least_direct_gap_eV": 1.39, "sizes_of_the_largest_moments_within_atomic_spheres_μB": {"Fe": 3.46}}, "structure": {"cell": {"a": 6.413, "b": 8.747, "c": 4.919, "beta": 101.21}, "sites": [["Fe", "4g", 0, 0.3106, 0], ["V", "4i", 0.2467, 0, 0.398], ["O", "2c", 0, 0, 0.5], ["O", "4i", 0.4161, 0, 0.7201], ["O", "8j", 0.2367, 0.1638, 0.2061]], "relaxed_in": "r²SCAN+U (U = 2.5 eV on Fe and 1 eV on V)", "starting_structure": "a calculated one from the Open Quantum Materials Database"}, "ground_state": {"method": "r²SCAN+U", "program": "dft", "energy_above_hull_meV_per_atom": 33, "band_gap_eV": 0.81, "magnetic_order": "antiferromagnetic"}, "notes_on_the_results": {"notes": ["The remaining notes are on the crystal's structure and ground state.", "The crystal's relaxation began in space group P1 with 11 atoms in the primitive cell, and ended within 0.03 Å of the higher symmetry of space group C2/m."]}, "run_times": {"this_property": ["HSE06 single point with band energies (22 atoms, 32 k-points, bands at 7 k-points, spin-polarised): 93 s on 16 vCPUs (AMD EPYC)."]}}